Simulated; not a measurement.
{"formula": "Cu6AuGe", "space_group": "P-6m2", "property": "optical response and colour of a metal", "method": {"name": "r²SCAN", "program": "dft", "known_error": "In our tests on 21 metals, its reflectance near 633 nm missed the measured one by 4 percentage points in the median, but by 19 to 28 in copper, TiN and AuAl₂, and in an earlier test by 38 in VN."}, "notes": ["The spectrum is that of independent particles, without local fields or spin–orbit coupling. The free electrons' damping isn't calculated, but taken as 0.1 eV. The transitions between bands are smeared by 0.1 eV, and their lifetimes, which would smooth peaks and dips, are left out.", "A reflectance is a flat surface's at normal incidence, and the colour is that of its mirror reflection in daylight. They and ε are means over polarisations. The film is free-standing and has that mean ε, and the sunlight is AM1.5G. The sphere is far smaller than the wavelength, and a value for a range is a mean over photon energy.", "r²SCAN puts the filled d bands of Cu too high, so any transitions from them begin too low, in a true metal by some tenths of an eV.", "The lowest plasmon is taken as the first energy at which ε₁ rises through zero with an ε₂ under 2, or under 5 if that zero is sharp. The strongest peak of energy loss can lie far higher. Over 8 eV ε₁ often grazes zero, so the plasmon can be many eV wide, and another zero could have counted. Its energy hasn't been tested against measurement."], "structure": {"cell": {"a": 5.254, "c": 4.263}, "sites": [["Cu", "3j", 0.5016, 0.4984, 0], ["Cu", "3k", 0.827, 0.173, 0.5], ["Au", "1a", 0, 0, 0], ["Ge", "1d", "1/3", "2/3", 0.5]], "relaxed_in": "r²SCAN", "starting_structure": "a calculated one from the Alexandria database"}, "values": {"unscreened_plasma_energy_of_free_electrons_eV": 5.98, "least_unscreened_plasma_energy_over_polarisations_eV": 5.46, "polarisation_of_plasmon_and_onset": "along c", "lowest_plasmon_eV": 12.64, "interband_onset_eV": null, "reflectance_percent": {"450 nm": 61, "550 nm": 68, "633 nm": 75, "650 nm": 76}, "permittivity_at_633_nm": {"ε1": -16, "ε2": 13}, "interband_ε2": {"0.5 eV": 124, "0.75 eV": 95, "1 eV": 57, "1.25 eV": 42, "1.5 eV": 23, "2 eV": 13, "3 eV": 9.0, "5 eV": 6.2}, "plasmonic_quality_−ε1/ε2_at_633_nm": 1.2, "colour_CIELAB": {"L*": 86, "a*": 2, "b*": 6, "C*": 6}, "sunlight_absorbed_by_an_opaque_piece_percent": 24, "daylight_through_a_10_nm_film_percent": 29, "width_of_hyperbolic_range_eV": 0.0, "absorption_of_a_small_sphere_in_water_um2_per_um3": {"400 to 700 nm": 18, "700 to 1350 nm": 2.3}, "mean_interband_ε2_from_800_to_2500_nm": 65}, "ground_state": {"method": "r²SCAN", "program": "dft", "energy_above_hull_meV_per_atom": 13, "magnetic_order": "none"}, "notes_on_the_results": {"notes": ["The free electrons' plasma energy is 5.98 eV (5.5 across c and 6.9 along c). The plasmon is given for light polarised along c, where the crystal conducts best. With the transitions between bands, the lowest plasmon lies at 12.64 eV, where that polarisation's ε₁ rises through zero and ε₂, with the free electrons' part, is 1.8.", "Up to 8 eV, the mean ε₂ of the transitions between bands has a local peak of 126 at 0.5 eV. For light polarised along c, the ε₂ of the transitions between bands is already over 1 at 0.3 eV, the lowest energy that is looked at, so no onset is given. A clear window, in which it stays under 1 just above the plasmon, is looked for only where the plasmon lies under 5 eV.", "The absorption of a small sphere of it in water has no strong, clear peak between 0.5 and 5 eV, but rises to 76 μm² per μm³ by 5 eV. The sphere's plasmon needs ε₁ near −3.5 and a small ε₂."]}, "run_times": {"this_property": ["r²SCAN single point with independent-particle optics (8 atoms, 640 k-points, 108 bands, k·p interpolation between the k-points): 39 s on 4 vCPUs (AMD EPYC)."]}}